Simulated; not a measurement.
{"formula": "Co2ZnAl", "space_group": "Fm-3m", "property": "relaxed structure and formation energy", "method": {"name": "r²SCAN", "program": "dft", "known_error": "On magnetic metals in our tests, it missed measured formation enthalpies by 0.08 eV per atom and volumes by 2% on average. Its competing phases and elements may have used any of our builds. Put on one zero, their energies agreed within 0.13 meV per atom in nine of ten, but about one magnetic run in fifty ended in another state."}, "notes": ["A learned potential took the relaxation's first steps, and DFT finished it. No distortion of lower symmetry was looked for, except any that an order of spins or orbitals brings, so the crystal may be unstable against one.", "The hull is built from a list of measured and predicted phases of these elements, in the same method. Most of those were relaxed by a learned potential and then loosely by DFT, which in a few left the potential's cell as it was.", "In our tests the cohesive energies of 22 transition metals missed by 0.4 eV per atom on average, and a compound carries its elements' errors in proportion.", "The states at the Fermi level are averaged over about 0.1 eV.", "The formation energy is relative to ferromagnetic fcc Co (lower in r²SCAN than its usual form), hcp Zn and fcc Al.", "Our list of phases has no other structure of this formula, so none was compared.", "r²SCAN puts the magnetic metals Cr, Fe and Co too low in energy beside many of their compounds, so one that has been made can seem unstable, most of all where that element is among its competing phases. In our tests, the formation energies of CoSb, Co₂P, Zr₂Co, HfCo₂, FeGe, FeSi and Cr₃Si lay about 0.1 to 0.2 eV per atom above measured ones, but those of Pt's alloys with Cr or Fe (CrPt₃, FePt, FePt₃ and Fe₃Pt) lay about as far below.", "r²SCAN can give a metal moments that are too large, or that the real one lacks, and can choose the wrong order."], "values": {"formation_energy_eV_per_atom": -0.202, "energy_above_hull_meV_per_atom": 96, "cohesive_energy_eV_per_atom": 3.83, "band_gap_eV": 0.0, "states_at_fermi_level_per_eV_per_atom": 0.31, "unenhanced_sommerfeld_coefficient_mJ_per_K2_per_mol_of_atoms": 0.74, "density_g_per_cm3": 7.6, "volume_Å3_per_atom": 11.48, "magnetic_order": "antiferromagnetic", "kind_of_order_is_decided_in_this_method": true, "net_moment_μB_per_formula_unit": 0.0, "dimensions_of_bonding": 3, "is_polar": false, "nearest_neighbours_Å": {"Co–Al": 2.46, "Co–Zn": 2.46}, "neighbours": {"Co": "4 Al at 2.46 Å, 4 Zn at 2.46 Å and 6 Co at 2.84 Å", "Zn": "8 Co at 2.46 Å and 6 Al at 2.84 Å", "Al": "8 Co at 2.46 Å and 6 Zn at 2.84 Å"}, "lowest_mixture_of_other_formulas": [{"formula": "CoAl", "space_group": "Pm-3m", "share_of_atoms": 0.5, "formation_energy_eV_per_atom": -0.537, "structure_is_from": "the Materials Project"}, {"formula": "Co2Zn3", "space_group": "P4_132", "share_of_atoms": 0.417, "formation_energy_eV_per_atom": -0.069, "structure_is_from": "our own calculations"}, {"formula": "Co", "share_of_atoms": 0.083}], "energy_above_that_mixture_meV_per_atom": 96}, "structure": {"cell": {"a": 5.685}, "sites": [["Co", "8c", 0.25, 0.25, 0.25], ["Zn", "4a", 0, 0, 0], ["Al", "4b", 0.5, 0.5, 0.5]], "relaxed_in": "r²SCAN", "before_relaxation": {"source": "a calculated one from the Alexandria database", "space_group": "Fm-3m", "cell": {"a": 5.727}, "sites": [["Co", "8c", 0.25, 0.25, 0.25], ["Zn", "4a", 0, 0, 0], ["Al", "4b", 0.5, 0.5, 0.5]]}}, "notes_on_the_results": {"notes": ["The relaxed crystal is itself among the listed phases, one built by analogy with a form of Rh₂ZnAl."]}, "run_times": {"relaxation_and_ground_state": ["The learned potential PET-OMat, first guess at the structure, which DFT may not use (4 atoms): 8 s on 4 vCPUs (Intel Xeon).", "r²SCAN single point, 10 runs: from 4 s (4 atoms, 1,024 k-points, light settings) to 20 s (8 atoms, 512 k-points, spin-polarised, light settings) on 4 vCPUs (Intel Xeon), summing to 93 s.", "r²SCAN single point (8 atoms, 2,916 k-points, spin-polarised): 15 s on 16 vCPUs (Intel Xeon).", "r²SCAN relaxation, 6 runs (4 atoms): from 10 s (9×9×9 k-mesh, spin-polarised, 5 steps) to 19 s (18×18×18 k-mesh, 4 steps) on 4 vCPUs (Intel Xeon), summing to 75 s.", "r²SCAN relaxation (8 atoms, 500 k-points, spin-polarised, 5 steps): 13 s on 16 vCPUs (Intel Xeon).", "r²SCAN single point with band energies (8 atoms, 2,916 k-points, bands at 213 k-points, spin-polarised): 13 s on 16 vCPUs (AMD EPYC).", "Together these used 23 vCPU-minutes."]}}